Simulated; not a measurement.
{"material": "amorphous Ge₀.₇Y₀.₃O₁.₈₅ on GaN", "family": "amorphous insulators on GaN and silicon carbide", "design": {"channel": "GaN", "host": "Ge", "guest": "Y", "share": 0.3, "nitrogen": 0}, "what": "one periodic stack of amorphous Ge₀.₇Y₀.₃O₁.₈₅ and GaN(0001), with two interfaces", "formula": "Ga120Y12Ge28H18N120O83", "method": "Quenched from the melt with the learned potential PET-MAD, and partly relaxed in r²SCAN with the channel's inner planes held. The barriers use this stack's line-up, HSE06 edges for the channel, and dielectric-dependent PBE0 edges for the vibrating glass. The channel is two mirrored halves, whose backs are capped with hydrogen and face each other across a gap.", "check_against_measurements": {"summary": "Barriers for holes were compared with 18 photoemission values from three groups, mostly of simple oxides on GaN. A change of insulator within one group's values was 0.63 eV off, against 1.03 eV for predicting no change, but among the metal oxides alone it was hardly better than predicting no change. Barriers for electrons failed the same check (1.6 eV off, no better than no change), and oxynitrides, the interface's own dipole and the other properties are unchecked.", "properties": {"barrier for holes": {"bar": "missed, with an error in a change of 0.63 eV, where 0.5 was allowed and predicting no change gives 1.03", "least_change_taken_as_resolved": "0.65 eV"}}, "failed": {"barrier for electrons": "an error in a change of 1.63 eV, against a bar of 0.50 and 1.60 for predicting no change"}}, "known_limit": "Against 12 measured cases on GaN and SiC, ten of this method's conduction edges were within about 0.8 eV, as often high as low. MgO's was about 3 eV too low, and that of an oxide of Al and Ti 1.5 eV too high. So a change in the barrier for electrons between insulators was no better than predicting none.", "caveats": ["By our own rule, a cell is partly crystallised if its cations' strongest Bragg peak is over half a perfect crystal's. Glassy ones have 0.15 to 0.4 of it, and some lie between.", "The hybrid's gaps of these glasses can miss those of real films by about 2 eV either way. Silica's is 9.9 eV against a measured 8.9 (Afanas'ev and Stesmans, 2000), and MgO's barriers on GaN are 2.3 eV for holes and 0.1 for electrons, against a measured 1.2 and 2.8 (Supardan and colleagues, 2019)."], "quench_ps": 13.8, "partly_crystallised": false, "strongest_bragg_peak_of_the_cations": 0.18, "barriers_ev": {"electrons": 1.455, "holes": 1.457}, "r2scan_gap_at_one_k_point_ev": 1.978, "largest_force_left_ev_angstrom": 0.102, "structure_from_learned_potential": {"lattice_angstrom": [[9.567, 5.524, 0.0], [-9.567, 5.524, 0.0], [0.0, 0.0, 45.838]], "sites_fractional": [["Ga", 0.0059, 0.5011, 0.6098], ["Ga", 0.1673, 0.8307, 0.6076], ["Ga", 0.0042, 0.9975, 0.6109], ["Ga", 0.1708, 0.3348, 0.6128], ["Ga", 0.3381, 0.6687, 0.6083], ["Ga", 0.3418, 0.1761, 0.6139], ["Ga", 0.504, 0.5083, 0.6142], ["Ga", 0.669, 0.835, 0.6118], ["Ga", 0.5003, 0.0026, 0.6128], ["Ga", 0.6761, 0.3366, 0.6118], ["Ga", 0.8334, 0.6638, 0.6111], ["Ga", 0.84, 0.1673, 0.6136], ["N", 0.1717, 0.6679, 0.5955], ["N", 0.3338, 0.0048, 0.5985], ["N", 0.1716, 0.1673, 0.599], ["N", 0.3358, 0.4989, 0.5978], ["N", 0.5049, 0.8393, 0.5976], ["N", 0.508, 0.3414, 0.5996], ["N", 0.6686, 0.6686, 0.598], ["N", 0.8373, 0.9997, 0.5985], ["N", 0.6715, 0.166, 0.5991], ["N", 0.8401, 0.5024, 0.5968], ["N", 0.9995, 0.83, 0.5968], ["N", 0.0035, 0.3316, 0.598], ["Ga", 0.1669, 0.6663, 0.5539], ["Ga", 0.3343, 0.0018, 0.5555], ["Ga", 0.1678, 0.1669, 0.556], ["Ga", 0.3336, 0.4988, 0.5554], ["Ga", 0.5014, 0.835, 0.5552], ["Ga", 0.5012, 0.335, 0.5563], ["Ga", 0.6663, 0.6665, 0.5556], ["Ga", 0.8336, 0.0, 0.5558], ["Ga", 0.6679, 0.1665, 0.5561], ["Ga", 0.8341, 0.5004, 0.5549], ["Ga", 0.999, 0.8326, 0.5546], ["Ga", 0.0003, 0.3323, 0.5556], ["N", 0.0, 0.5, 0.5415], ["N", 0.1667, 0.8333, 0.5415], ["N", 0.0, 0.0, 0.5415], ["N", 0.1667, 0.3333, 0.5415], ["N", 0.3333, 0.6667, 0.5415], ["N", 0.3333, 0.1667, 0.5415], ["N", 0.5, 0.5, 0.5415], ["N", 0.6667, 0.8333, 0.5415], ["N", 0.5, 0.0, 0.5415], ["N", 0.6667, 0.3333, 0.5415], ["N", 0.8333, 0.6667, 0.5415], ["N", 0.8333, 0.1667, 0.5415], ["Ga", 0.0, 0.5, 0.4988], ["Ga", 0.1667, 0.8333, 0.4988], ["Ga", 0.0, 0.0, 0.4988], ["Ga", 0.1667, 0.3333, 0.4988], ["Ga", 0.3333, 0.6667, 0.4988], ["Ga", 0.3333, 0.1667, 0.4988], ["Ga", 0.5, 0.5, 0.4988], ["Ga", 0.6667, 0.8333, 0.4988], ["Ga", 0.5, 0.0, 0.4988], ["Ga", 0.6667, 0.3333, 0.4988], ["Ga", 0.8333, 0.6667, 0.4988], ["Ga", 0.8333, 0.1667, 0.4988], ["N", 0.1667, 0.6667, 0.4848], ["N", 0.3333, 1.0, 0.4848], ["N", 0.1667, 0.1667, 0.4848], ["N", 0.3333, 0.5, 0.4848], ["N", 0.5, 0.8333, 0.4848], ["N", 0.5, 0.3333, 0.4848], ["N", 0.6667, 0.6667, 0.4848], ["N", 0.8333, 1.0, 0.4848], ["N", 0.6667, 0.1667, 0.4848], ["N", 0.8333, 0.5, 0.4848], ["N", 0.0, 0.8333, 0.4848], ["N", 1.0, 0.3333, 0.4848], ["Ga", 0.1667, 0.6667, 0.4421], ["Ga", 0.3333, 1.0, 0.4421], ["Ga", 0.1667, 0.1667, 0.4421], ["Ga", 0.3333, 0.5, 0.4421], ["Ga", 0.5, 0.8333, 0.4421], ["Ga", 0.5, 0.3333, 0.4421], ["Ga", 0.6667, 0.6667, 0.4421], ["Ga", 0.8333, 1.0, 0.4421], ["Ga", 0.6667, 0.1667, 0.4421], ["Ga", 0.8333, 0.5, 0.4421], ["Ga", 0.0, 0.8333, 0.4421], ["Ga", 1.0, 0.3333, 0.4421], ["N", 0.0, 0.5, 0.4282], ["N", 0.1667, 0.8333, 0.4282], ["N", 0.0, 0.0, 0.4282], ["N", 0.1667, 0.3333, 0.4282], ["N", 0.3333, 0.6667, 0.4282], ["N", 0.3333, 0.1667, 0.4282], ["N", 0.5, 0.5, 0.4282], ["N", 0.6667, 0.8333, 0.4282], ["N", 0.5, 0.0, 0.4282], ["N", 0.6667, 0.3333, 0.4282], ["N", 0.8333, 0.6667, 0.4282], ["N", 0.8333, 0.1667, 0.4282], ["Ga", 0.0, 0.5, 0.3855], ["Ga", 0.1667, 0.8333, 0.3855], ["Ga", 0.0, 0.0, 0.3855], ["Ga", 0.1667, 0.3333, 0.3855], ["Ga", 0.3333, 0.6667, 0.3855], ["Ga", 0.3333, 0.1667, 0.3855], ["Ga", 0.5, 0.5, 0.3855], ["Ga", 0.6667, 0.8333, 0.3855], ["Ga", 0.5, 0.0, 0.3855], ["Ga", 0.6667, 0.3333, 0.3855], ["Ga", 0.8333, 0.6667, 0.3855], ["Ga", 0.8333, 0.1667, 0.3855], ["N", 0.1667, 0.6667, 0.3715], ["N", 0.3333, 1.0, 0.3715], ["N", 0.1667, 0.1667, 0.3715], ["N", 0.3333, 0.5, 0.3715], ["N", 0.5, 0.8333, 0.3715], ["N", 0.5, 0.3333, 0.3715], ["N", 0.6667, 0.6667, 0.3715], ["N", 0.8333, 1.0, 0.3715], ["N", 0.6667, 0.1667, 0.3715], ["N", 0.8333, 0.5, 0.3715], ["N", 0.0, 0.8333, 0.3715], ["N", 1.0, 0.3333, 0.3715], ["H", 0.3333, 1.0, 0.3492], ["H", 0.1667, 0.1667, 0.3492], ["H", 0.3333, 0.5, 0.3492], ["H", 0.5, 0.8333, 0.3492], ["H", 0.6667, 0.6667, 0.3492], ["H", 0.6667, 0.1667, 0.3492], ["H", 0.8333, 0.5, 0.3492], ["H", 0.0, 0.8333, 0.3492], ["H", 1.0, 0.3333, 0.3492], ["Ga", 0.0022, 0.4998, 0.0017], ["Ga", 0.1684, 0.8297, 0.0013], ["Ga", 0.002, 0.9977, 0.9992], ["Ga", 0.1762, 0.3285, 0.9997], ["Ga", 0.3269, 0.6582, 0.9995], ["Ga", 0.3367, 0.1626, 0.9983], ["Ga", 0.5046, 0.5019, 0.0019], ["Ga", 0.6648, 0.8289, 0.9998], ["Ga", 0.5032, 0.994, 0.999], ["Ga", 0.6639, 0.3319, 0.0], ["Ga", 0.8386, 0.6673, 0.0003], ["Ga", 0.8343, 0.1693, 0.9979], ["N", 0.1659, 0.6629, 0.0155], ["N", 0.3375, 0.9977, 0.0137], ["N", 0.1703, 0.1615, 0.0138], ["N", 0.3365, 0.4984, 0.0146], ["N", 0.4967, 0.8243, 0.0136], ["N", 0.4995, 0.3316, 0.0139], ["N", 0.6722, 0.6682, 0.0148], ["N", 0.8325, 0.001, 0.012], ["N", 0.6679, 0.1663, 0.0132], ["N", 0.8321, 0.4974, 0.0142], ["N", 0.0024, 0.8334, 0.0143], ["N", 0.0054, 0.3306, 0.0123], ["Ga", 0.167, 0.6665, 0.0573], ["Ga", 0.3343, 0.0002, 0.0561], ["Ga", 0.1677, 0.1659, 0.0562], ["Ga", 0.3337, 0.5002, 0.0568], ["Ga", 0.4992, 0.8319, 0.0562], ["Ga", 0.4996, 0.3325, 0.0565], ["Ga", 0.6677, 0.6673, 0.0569], ["Ga", 0.8333, 0.0004, 0.0556], ["Ga", 0.6668, 0.1664, 0.0561], ["Ga", 0.8327, 0.4998, 0.0567], ["Ga", 0.0004, 0.8336, 0.0566], ["Ga", 0.0008, 0.3324, 0.0559], ["N", 0.0, 0.5, 0.0706], ["N", 0.1667, 0.8333, 0.0706], ["N", 0.0, 0.0, 0.0706], ["N", 0.1667, 0.3333, 0.0706], ["N", 0.3333, 0.6667, 0.0706], ["N", 0.3333, 0.1667, 0.0706], ["N", 0.5, 0.5, 0.0706], ["N", 0.6667, 0.8333, 0.0706], ["N", 0.5, 0.0, 0.0706], ["N", 0.6667, 0.3333, 0.0706], ["N", 0.8333, 0.6667, 0.0706], ["N", 0.8333, 0.1667, 0.0706], ["Ga", 0.0, 0.5, 0.1133], ["Ga", 0.1667, 0.8333, 0.1133], ["Ga", 0.0, 0.0, 0.1133], ["Ga", 0.1667, 0.3333, 0.1133], ["Ga", 0.3333, 0.6667, 0.1133], ["Ga", 0.3333, 0.1667, 0.1133], ["Ga", 0.5, 0.5, 0.1133], ["Ga", 0.6667, 0.8333, 0.1133], ["Ga", 0.5, 0.0, 0.1133], ["Ga", 0.6667, 0.3333, 0.1133], ["Ga", 0.8333, 0.6667, 0.1133], ["Ga", 0.8333, 0.1667, 0.1133], ["N", 0.1667, 0.6667, 0.1273], ["N", 0.3333, 1.0, 0.1273], ["N", 0.1667, 0.1667, 0.1273], ["N", 0.3333, 0.5, 0.1273], ["N", 0.5, 0.8333, 0.1273], ["N", 0.5, 0.3333, 0.1273], ["N", 0.6667, 0.6667, 0.1273], ["N", 0.8333, 1.0, 0.1273], ["N", 0.6667, 0.1667, 0.1273], ["N", 0.8333, 0.5, 0.1273], ["N", 0.0, 0.8333, 0.1273], ["N", 1.0, 0.3333, 0.1273], ["Ga", 0.1667, 0.6667, 0.17], ["Ga", 0.3333, 1.0, 0.17], ["Ga", 0.1667, 0.1667, 0.17], ["Ga", 0.3333, 0.5, 0.17], ["Ga", 0.5, 0.8333, 0.17], ["Ga", 0.5, 0.3333, 0.17], ["Ga", 0.6667, 0.6667, 0.17], ["Ga", 0.8333, 1.0, 0.17], ["Ga", 0.6667, 0.1667, 0.17], ["Ga", 0.8333, 0.5, 0.17], ["Ga", 0.0, 0.8333, 0.17], ["Ga", 1.0, 0.3333, 0.17], ["N", 0.0, 0.5, 0.1839], ["N", 0.1667, 0.8333, 0.1839], ["N", 0.0, 0.0, 0.1839], ["N", 0.1667, 0.3333, 0.1839], ["N", 0.3333, 0.6667, 0.1839], ["N", 0.3333, 0.1667, 0.1839], ["N", 0.5, 0.5, 0.1839], ["N", 0.6667, 0.8333, 0.1839], ["N", 0.5, 0.0, 0.1839], ["N", 0.6667, 0.3333, 0.1839], ["N", 0.8333, 0.6667, 0.1839], ["N", 0.8333, 0.1667, 0.1839], ["Ga", 0.0, 0.5, 0.2266], ["Ga", 0.1667, 0.8333, 0.2266], ["Ga", 0.0, 0.0, 0.2266], ["Ga", 0.1667, 0.3333, 0.2266], ["Ga", 0.3333, 0.6667, 0.2266], ["Ga", 0.3333, 0.1667, 0.2266], ["Ga", 0.5, 0.5, 0.2266], ["Ga", 0.6667, 0.8333, 0.2266], ["Ga", 0.5, 0.0, 0.2266], ["Ga", 0.6667, 0.3333, 0.2266], ["Ga", 0.8333, 0.6667, 0.2266], ["Ga", 0.8333, 0.1667, 0.2266], ["N", 0.1667, 0.6667, 0.2406], ["N", 0.3333, 1.0, 0.2406], ["N", 0.1667, 0.1667, 0.2406], ["N", 0.3333, 0.5, 0.2406], ["N", 0.5, 0.8333, 0.2406], ["N", 0.5, 0.3333, 0.2406], ["N", 0.6667, 0.6667, 0.2406], ["N", 0.8333, 1.0, 0.2406], ["N", 0.6667, 0.1667, 0.2406], ["N", 0.8333, 0.5, 0.2406], ["N", 0.0, 0.8333, 0.2406], ["N", 1.0, 0.3333, 0.2406], ["H", 0.3333, 1.0, 0.2629], ["H", 0.1667, 0.1667, 0.2629], ["H", 0.3333, 0.5, 0.2629], ["H", 0.5, 0.8333, 0.2629], ["H", 0.6667, 0.6667, 0.2629], ["H", 0.6667, 0.1667, 0.2629], ["H", 0.8333, 0.5, 0.2629], ["H", 0.0, 0.8333, 0.2629], ["H", 1.0, 0.3333, 0.2629], ["Y", 0.8247, 0.9, 0.6884], ["O", 0.0624, 0.4543, 0.8166], ["O", 0.3607, 0.5227, 0.912], ["O", 0.9443, 0.019, 0.7988], ["Y", 0.4076, 0.3976, 0.695], ["O", 0.477, 0.1429, 0.7087], ["O", 0.6712, 0.7368, 0.786], ["O", 0.843, 0.6851, 0.9596], ["O", 0.6665, 0.6003, 0.9105], ["O", 0.8665, 0.528, 0.7978], ["O", 0.1721, 0.8126, 0.9621], ["Ge", 0.512, 0.6984, 0.6737], ["O", 0.7866, 0.6508, 0.7528], ["O", 0.7011, 0.5183, 0.8586], ["Ge", 0.5469, 0.4666, 0.8386], ["O", 0.2715, 0.7412, 0.9084], ["Ge", 0.0978, 0.1565, 0.7329], ["O", 0.1817, 0.3181, 0.6532], ["Ge", 0.0797, 0.8779, 0.6714], ["O", 0.5554, 0.7921, 0.8937], ["O", 0.38, 0.2091, 0.6547], ["O", 0.0537, 0.3824, 0.698], ["O", 0.832, 0.7423, 0.8265], ["Ge", 0.5194, 0.3824, 0.7692], ["O", 0.2031, 0.6953, 0.7015], ["Ge", 0.8266, 0.3527, 0.945], ["O", 0.5167, 0.7484, 0.7451], ["O", 0.4849, 0.8248, 0.6943], ["O", 0.7725, 0.262, 0.712], ["O", 0.8391, 0.1561, 0.8937], ["Ge", 0.5979, 0.7698, 0.8177], ["O", 0.4962, 0.0816, 0.7936], ["Ge", 0.0168, 0.2434, 0.8957], ["O", 0.9951, 0.4717, 0.7509], ["Y", 0.6458, 0.0731, 0.8266], ["Ge", 0.8459, 0.0204, 0.7693], ["O", 0.4718, 0.8164, 0.8113], ["O", 0.2374, 0.9784, 0.6893], ["O", 0.3991, 0.3224, 0.8488], ["Ge", 0.4047, 0.0829, 0.674], ["O", 0.6292, 0.4197, 0.6963], ["O", 0.7822, 0.3181, 0.8443], ["O", 0.1065, 0.0151, 0.7433], ["Ge", 0.6885, 0.6714, 0.9452], ["O", 0.4827, 0.0921, 0.8477], ["O", 0.277, 0.9263, 0.7638], ["Ge", 0.7797, 0.4268, 0.8763], ["O", 0.7093, 0.91, 0.84], ["O", 0.2706, 0.6654, 0.7529], ["O", 0.341, 0.6837, 0.6484], ["Ge", 0.1828, 0.6535, 0.665], ["O", 0.352, 0.1347, 0.899], ["Ge", 0.2355, 0.4652, 0.9403], ["O", 0.2627, 0.6069, 0.9613], ["O", 0.7985, 0.9034, 0.7388], ["Y", 0.0606, 0.6705, 0.9273], ["O", 0.4938, 0.5395, 0.6541], ["Y", 0.7526, 0.7695, 0.8727], ["Y", 0.0691, 0.8069, 0.7427], ["Ge", 0.3306, 0.0662, 0.789], ["O", 0.2883, 0.6043, 0.8597], ["O", 0.6057, 0.4755, 0.8014], ["O", 0.0114, 0.0249, 0.9601], ["O", 0.8195, 0.647, 0.6514], ["Y", 0.6781, 0.9807, 0.9259], ["O", 0.0046, 0.953, 0.8545], ["Ge", 0.6334, 0.2879, 0.7189], ["O", 0.5084, 0.4969, 0.7441], ["O", 0.2804, 0.4417, 0.8073], ["O", 0.6458, 0.6933, 0.702], ["O", 0.6703, 0.3418, 0.9579], ["Ge", 0.9365, 0.4166, 0.7168], ["O", 0.0137, 0.1173, 0.6974], ["Ge", 0.3617, 0.6959, 0.7196], ["O", 0.0487, 0.5063, 0.6486], ["Y", 0.3429, 0.9697, 0.9359], ["O", 0.8355, 0.8982, 0.9122], ["O", 0.8208, 0.1953, 0.9558], ["O", 0.6591, 0.8275, 0.6522], ["O", 0.9534, 0.5623, 0.8621], ["O", 0.2327, 0.3326, 0.9608], ["Ge", 0.376, 0.6767, 0.8938], ["O", 0.9141, 0.5422, 0.6969], ["Ge", 0.7786, 0.4986, 0.6718], ["O", 0.7038, 0.0351, 0.7804], ["O", 0.3731, 0.1638, 0.9589], ["Ge", 0.4989, 0.1366, 0.8832], ["O", 0.4799, 0.013, 0.6522], ["O", 0.3604, 0.2306, 0.7753], ["O", 0.6619, 0.8076, 0.9587], ["Ge", 0.9984, 0.9127, 0.8172], ["O", 0.8767, 0.1519, 0.6527], ["Y", 0.4597, 0.8879, 0.7697], ["O", 0.9973, 0.8021, 0.7873], ["O", 0.0876, 0.8797, 0.913], ["Ge", 0.0273, 0.2523, 0.6733], ["Ge", 0.0081, 0.9727, 0.9249], ["O", 0.08, 0.3929, 0.9183], ["O", 0.0949, 0.1391, 0.9045], ["Ge", 0.8118, 0.6554, 0.7923], ["Y", 0.4886, 0.3471, 0.931], ["O", 0.1169, 0.2975, 0.861], ["O", 0.3602, 0.5624, 0.6972], ["O", 0.6173, 0.3098, 0.8944], ["O", 0.5155, 0.9723, 0.9599], ["O", 0.9627, 0.8111, 0.6996], ["Y", 0.2115, 0.134, 0.8627], ["O", 0.5481, 0.6269, 0.8423], ["O", 0.9819, 0.1882, 0.7547], ["O", 0.004, 0.9568, 0.6506], ["O", 0.5283, 0.0287, 0.9052], ["O", 0.6336, 0.3291, 0.7551], ["Ge", 0.6493, 0.6997, 0.7437], ["Ge", 0.9237, 0.4785, 0.828], ["O", 0.2393, 0.3233, 0.73], ["O", 0.8667, 0.4485, 0.9112], ["O", 0.7287, 0.3521, 0.65], ["O", 0.1368, 0.783, 0.6484], ["Y", 0.1614, 0.4407, 0.7684], ["Ge", 0.2026, 0.4537, 0.839], ["O", 0.5401, 0.5195, 0.9618], ["O", 0.9722, 0.4943, 0.9616], ["O", 0.2021, 0.0284, 0.8166]]}, "structure_after_r2scan": {"lattice_angstrom": [[9.567, 5.524, 0.0], [-9.567, 5.524, 0.0], [0.0, 0.0, 45.838]], "sites_fractional": [["Ga", 0.0017, 0.4998, 0.61], ["Ga", 0.1629, 0.8299, 0.6079], ["Ga", 0.0004, 0.9976, 0.6112], ["Ga", 0.1676, 0.335, 0.6134], ["Ga", 0.3338, 0.6686, 0.6086], ["Ga", 0.3374, 0.1754, 0.6135], ["Ga", 0.5007, 0.5093, 0.6142], ["Ga", 0.6653, 0.8351, 0.6122], ["Ga", 0.497, 0.003, 0.6134], ["Ga", 0.6715, 0.3366, 0.6124], ["Ga", 0.8296, 0.6641, 0.6114], ["Ga", 0.8358, 0.1673, 0.6134], ["N", 0.1671, 0.6671, 0.5957], ["N", 0.3301, 0.0037, 0.5987], ["N", 0.1679, 0.168, 0.5992], ["N", 0.332, 0.4989, 0.5979], ["N", 0.5013, 0.8394, 0.598], ["N", 0.5039, 0.3412, 0.5996], ["N", 0.6655, 0.6693, 0.598], ["N", 0.834, 1.0, 0.5987], ["N", 0.6679, 0.1667, 0.5993], ["N", 0.8363, 0.502, 0.5972], ["N", 0.9961, 0.8303, 0.5969], ["N", 0.001, 0.3315, 0.598], ["Ga", 0.1665, 0.6662, 0.554], ["Ga", 0.3338, 0.0015, 0.5556], ["Ga", 0.1673, 0.1672, 0.556], ["Ga", 0.3332, 0.4988, 0.5555], ["Ga", 0.501, 0.8352, 0.5554], ["Ga", 0.5009, 0.3352, 0.5564], ["Ga", 0.666, 0.6667, 0.5556], ["Ga", 0.8331, 0.0, 0.5559], ["Ga", 0.6673, 0.1667, 0.5562], ["Ga", 0.8336, 0.5004, 0.5551], ["Ga", 0.9985, 0.8326, 0.5547], ["Ga", 0.0003, 0.3324, 0.5556], ["N", 0.0, 0.5, 0.5415], ["N", 0.1667, 0.8333, 0.5415], ["N", 0.0, 0.0, 0.5415], ["N", 0.1667, 0.3333, 0.5415], ["N", 0.3333, 0.6667, 0.5415], ["N", 0.3333, 0.1667, 0.5415], ["N", 0.5, 0.5, 0.5415], ["N", 0.6667, 0.8333, 0.5415], ["N", 0.5, 0.0, 0.5415], ["N", 0.6667, 0.3333, 0.5415], ["N", 0.8333, 0.6667, 0.5415], ["N", 0.8333, 0.1667, 0.5415], ["Ga", 0.0, 0.5, 0.4988], ["Ga", 0.1667, 0.8333, 0.4988], ["Ga", 0.0, 0.0, 0.4988], ["Ga", 0.1667, 0.3333, 0.4988], ["Ga", 0.3333, 0.6667, 0.4988], ["Ga", 0.3333, 0.1667, 0.4988], ["Ga", 0.5, 0.5, 0.4988], ["Ga", 0.6667, 0.8333, 0.4988], ["Ga", 0.5, 0.0, 0.4988], ["Ga", 0.6667, 0.3333, 0.4988], ["Ga", 0.8333, 0.6667, 0.4988], ["Ga", 0.8333, 0.1667, 0.4988], ["N", 0.1667, 0.6667, 0.4848], ["N", 0.3333, 1.0, 0.4848], ["N", 0.1667, 0.1667, 0.4848], ["N", 0.3333, 0.5, 0.4848], ["N", 0.5, 0.8333, 0.4848], ["N", 0.5, 0.3333, 0.4848], ["N", 0.6667, 0.6667, 0.4848], ["N", 0.8333, 1.0, 0.4848], ["N", 0.6667, 0.1667, 0.4848], ["N", 0.8333, 0.5, 0.4848], ["N", 0.0, 0.8333, 0.4848], ["N", 1.0, 0.3333, 0.4848], ["Ga", 0.1667, 0.6667, 0.4421], ["Ga", 0.3333, 1.0, 0.4421], ["Ga", 0.1667, 0.1667, 0.4421], ["Ga", 0.3333, 0.5, 0.4421], ["Ga", 0.5, 0.8333, 0.4421], ["Ga", 0.5, 0.3333, 0.4421], ["Ga", 0.6667, 0.6667, 0.4421], ["Ga", 0.8333, 1.0, 0.4421], ["Ga", 0.6667, 0.1667, 0.4421], ["Ga", 0.8333, 0.5, 0.4421], ["Ga", 0.0, 0.8333, 0.4421], ["Ga", 1.0, 0.3333, 0.4421], ["N", 0.0, 0.5, 0.4282], ["N", 0.1667, 0.8333, 0.4282], ["N", 0.0, 0.0, 0.4282], ["N", 0.1667, 0.3333, 0.4282], ["N", 0.3333, 0.6667, 0.4282], ["N", 0.3333, 0.1667, 0.4282], ["N", 0.5, 0.5, 0.4282], ["N", 0.6667, 0.8333, 0.4282], ["N", 0.5, 0.0, 0.4282], ["N", 0.6667, 0.3333, 0.4282], ["N", 0.8333, 0.6667, 0.4282], ["N", 0.8333, 0.1667, 0.4282], ["Ga", 0.0, 0.5, 0.3855], ["Ga", 0.1667, 0.8333, 0.3855], ["Ga", 0.0, 0.0, 0.3855], ["Ga", 0.1667, 0.3333, 0.3855], ["Ga", 0.3333, 0.6667, 0.3855], ["Ga", 0.3333, 0.1667, 0.3855], ["Ga", 0.5, 0.5, 0.3855], ["Ga", 0.6667, 0.8333, 0.3855], ["Ga", 0.5, 0.0, 0.3855], ["Ga", 0.6667, 0.3333, 0.3855], ["Ga", 0.8333, 0.6667, 0.3855], ["Ga", 0.8333, 0.1667, 0.3855], ["N", 0.1667, 0.6667, 0.3715], ["N", 0.3333, 1.0, 0.3715], ["N", 0.1667, 0.1667, 0.3715], ["N", 0.3333, 0.5, 0.3715], ["N", 0.5, 0.8333, 0.3715], ["N", 0.5, 0.3333, 0.3715], ["N", 0.6667, 0.6667, 0.3715], ["N", 0.8333, 1.0, 0.3715], ["N", 0.6667, 0.1667, 0.3715], ["N", 0.8333, 0.5, 0.3715], ["N", 0.0, 0.8333, 0.3715], ["N", 1.0, 0.3333, 0.3715], ["H", 0.3333, 1.0, 0.3492], ["H", 0.1667, 0.1667, 0.3492], ["H", 0.3333, 0.5, 0.3492], ["H", 0.5, 0.8333, 0.3492], ["H", 0.6667, 0.6667, 0.3492], ["H", 0.6667, 0.1667, 0.3492], ["H", 0.8333, 0.5, 0.3492], ["H", 0.0, 0.8333, 0.3492], ["H", 1.0, 0.3333, 0.3492], ["Ga", 0.0007, 0.5011, 0.0012], ["Ga", 0.1654, 0.8298, 0.0016], ["Ga", 0.9993, 0.9992, 0.9994], ["Ga", 0.1757, 0.3298, 0.9992], ["Ga", 0.3251, 0.6588, 0.0], ["Ga", 0.3341, 0.162, 0.9995], ["Ga", 0.5034, 0.5033, 0.0022], ["Ga", 0.6633, 0.8304, 0.0003], ["Ga", 0.5001, 0.9943, 0.9992], ["Ga", 0.6621, 0.3324, 0.0004], ["Ga", 0.8366, 0.668, 0.0005], ["Ga", 0.8321, 0.1705, 0.998], ["N", 0.1639, 0.6636, 0.0156], ["N", 0.335, 0.9971, 0.0141], ["N", 0.1682, 0.1628, 0.0139], ["N", 0.3352, 0.4986, 0.0147], ["N", 0.495, 0.8252, 0.0138], ["N", 0.4979, 0.3325, 0.0142], ["N", 0.671, 0.6692, 0.015], ["N", 0.8306, 0.0024, 0.0124], ["N", 0.6656, 0.1664, 0.0135], ["N", 0.8308, 0.4985, 0.0144], ["N", 0.0, 0.8349, 0.0144], ["N", 0.0048, 0.3319, 0.0119], ["Ga", 0.1666, 0.6664, 0.0573], ["Ga", 0.334, 0.9999, 0.0564], ["Ga", 0.1672, 0.1662, 0.0563], ["Ga", 0.3334, 0.5001, 0.0568], ["Ga", 0.4989, 0.832, 0.0563], ["Ga", 0.4996, 0.3329, 0.0567], ["Ga", 0.6677, 0.6674, 0.057], ["Ga", 0.833, 0.0007, 0.0558], ["Ga", 0.6664, 0.1664, 0.0561], ["Ga", 0.8327, 0.5001, 0.0567], ["Ga", 1.0, 0.8338, 0.0566], ["Ga", 0.0008, 0.3327, 0.0557], ["N", 0.0, 0.5, 0.0706], ["N", 0.1667, 0.8333, 0.0706], ["N", 0.0, 0.0, 0.0706], ["N", 0.1667, 0.3333, 0.0706], ["N", 0.3333, 0.6667, 0.0706], ["N", 0.3333, 0.1667, 0.0706], ["N", 0.5, 0.5, 0.0706], ["N", 0.6667, 0.8333, 0.0706], ["N", 0.5, 0.0, 0.0706], ["N", 0.6667, 0.3333, 0.0706], ["N", 0.8333, 0.6667, 0.0706], ["N", 0.8333, 0.1667, 0.0706], ["Ga", 0.0, 0.5, 0.1133], ["Ga", 0.1667, 0.8333, 0.1133], ["Ga", 0.0, 0.0, 0.1133], ["Ga", 0.1667, 0.3333, 0.1133], ["Ga", 0.3333, 0.6667, 0.1133], ["Ga", 0.3333, 0.1667, 0.1133], ["Ga", 0.5, 0.5, 0.1133], ["Ga", 0.6667, 0.8333, 0.1133], ["Ga", 0.5, 0.0, 0.1133], ["Ga", 0.6667, 0.3333, 0.1133], ["Ga", 0.8333, 0.6667, 0.1133], ["Ga", 0.8333, 0.1667, 0.1133], ["N", 0.1667, 0.6667, 0.1273], ["N", 0.3333, 1.0, 0.1273], ["N", 0.1667, 0.1667, 0.1273], ["N", 0.3333, 0.5, 0.1273], ["N", 0.5, 0.8333, 0.1273], ["N", 0.5, 0.3333, 0.1273], ["N", 0.6667, 0.6667, 0.1273], ["N", 0.8333, 1.0, 0.1273], ["N", 0.6667, 0.1667, 0.1273], ["N", 0.8333, 0.5, 0.1273], ["N", 0.0, 0.8333, 0.1273], ["N", 1.0, 0.3333, 0.1273], ["Ga", 0.1667, 0.6667, 0.17], ["Ga", 0.3333, 1.0, 0.17], ["Ga", 0.1667, 0.1667, 0.17], ["Ga", 0.3333, 0.5, 0.17], ["Ga", 0.5, 0.8333, 0.17], ["Ga", 0.5, 0.3333, 0.17], ["Ga", 0.6667, 0.6667, 0.17], ["Ga", 0.8333, 1.0, 0.17], ["Ga", 0.6667, 0.1667, 0.17], ["Ga", 0.8333, 0.5, 0.17], ["Ga", 0.0, 0.8333, 0.17], ["Ga", 1.0, 0.3333, 0.17], ["N", 0.0, 0.5, 0.1839], ["N", 0.1667, 0.8333, 0.1839], ["N", 0.0, 0.0, 0.1839], ["N", 0.1667, 0.3333, 0.1839], ["N", 0.3333, 0.6667, 0.1839], ["N", 0.3333, 0.1667, 0.1839], ["N", 0.5, 0.5, 0.1839], ["N", 0.6667, 0.8333, 0.1839], ["N", 0.5, 0.0, 0.1839], ["N", 0.6667, 0.3333, 0.1839], ["N", 0.8333, 0.6667, 0.1839], ["N", 0.8333, 0.1667, 0.1839], ["Ga", 0.0, 0.5, 0.2266], ["Ga", 0.1667, 0.8333, 0.2266], ["Ga", 0.0, 0.0, 0.2266], ["Ga", 0.1667, 0.3333, 0.2266], ["Ga", 0.3333, 0.6667, 0.2266], ["Ga", 0.3333, 0.1667, 0.2266], ["Ga", 0.5, 0.5, 0.2266], ["Ga", 0.6667, 0.8333, 0.2266], ["Ga", 0.5, 0.0, 0.2266], ["Ga", 0.6667, 0.3333, 0.2266], ["Ga", 0.8333, 0.6667, 0.2266], ["Ga", 0.8333, 0.1667, 0.2266], ["N", 0.1667, 0.6667, 0.2406], ["N", 0.3333, 1.0, 0.2406], ["N", 0.1667, 0.1667, 0.2406], ["N", 0.3333, 0.5, 0.2406], ["N", 0.5, 0.8333, 0.2406], ["N", 0.5, 0.3333, 0.2406], ["N", 0.6667, 0.6667, 0.2406], ["N", 0.8333, 1.0, 0.2406], ["N", 0.6667, 0.1667, 0.2406], ["N", 0.8333, 0.5, 0.2406], ["N", 0.0, 0.8333, 0.2406], ["N", 1.0, 0.3333, 0.2406], ["H", 0.3333, 1.0, 0.2629], ["H", 0.1667, 0.1667, 0.2629], ["H", 0.3333, 0.5, 0.2629], ["H", 0.5, 0.8333, 0.2629], ["H", 0.6667, 0.6667, 0.2629], ["H", 0.6667, 0.1667, 0.2629], ["H", 0.8333, 0.5, 0.2629], ["H", 0.0, 0.8333, 0.2629], ["H", 1.0, 0.3333, 0.2629], ["Y", 0.8162, 0.9083, 0.6887], ["O", 0.0422, 0.4651, 0.8178], ["O", 0.3481, 0.5294, 0.9115], ["O", 0.9236, 0.0289, 0.7998], ["Y", 0.3747, 0.3835, 0.6907], ["O", 0.4584, 0.1508, 0.7089], ["O", 0.6568, 0.7453, 0.7866], ["O", 0.8382, 0.6871, 0.9599], ["O", 0.6677, 0.6167, 0.9102], ["O", 0.8471, 0.5393, 0.7987], ["O", 0.1595, 0.811, 0.9625], ["Ge", 0.5066, 0.7005, 0.6747], ["O", 0.7702, 0.6586, 0.7533], ["O", 0.6788, 0.5255, 0.8591], ["Ge", 0.5259, 0.4758, 0.839], ["O", 0.2556, 0.7447, 0.9098], ["Ge", 0.0835, 0.162, 0.733], ["O", 0.173, 0.3234, 0.6547], ["Ge", 0.0677, 0.8756, 0.6714], ["O", 0.5387, 0.7976, 0.8946], ["O", 0.3628, 0.2057, 0.6545], ["O", 0.035, 0.3832, 0.6999], ["O", 0.8136, 0.7522, 0.8277], ["Ge", 0.4956, 0.39, 0.77], ["O", 0.1886, 0.6888, 0.7013], ["Ge", 0.8165, 0.3532, 0.9447], ["O", 0.506, 0.7606, 0.745], ["O", 0.4714, 0.8258, 0.6937], ["O", 0.7514, 0.2674, 0.7143], ["O", 0.8238, 0.1655, 0.8952], ["Ge", 0.5791, 0.7792, 0.8176], ["O", 0.4746, 0.0884, 0.7938], ["Ge", 0.0015, 0.2502, 0.8957], ["O", 0.9776, 0.4786, 0.7518], ["Y", 0.6274, 0.0838, 0.8261], ["Ge", 0.8303, 0.03, 0.7692], ["O", 0.4526, 0.8241, 0.8103], ["O", 0.2273, 0.9731, 0.6889], ["O", 0.379, 0.334, 0.8507], ["Ge", 0.3936, 0.0833, 0.6739], ["O", 0.6093, 0.4282, 0.6969], ["O", 0.7627, 0.3279, 0.8452], ["O", 0.0928, 0.022, 0.7441], ["Ge", 0.6837, 0.6757, 0.9454], ["O", 0.464, 0.0984, 0.8484], ["O", 0.2538, 0.9271, 0.7651], ["Ge", 0.7584, 0.4358, 0.877], ["O", 0.6864, 0.9198, 0.8404], ["O", 0.2586, 0.6701, 0.7526], ["O", 0.3288, 0.6826, 0.6484], ["Ge", 0.1709, 0.6506, 0.6648], ["O", 0.3338, 0.1359, 0.8998], ["Ge", 0.2258, 0.4677, 0.9401], ["O", 0.2533, 0.6035, 0.9628], ["O", 0.7871, 0.9132, 0.7391], ["Y", 0.0375, 0.6751, 0.9276], ["O", 0.4855, 0.5417, 0.6539], ["Y", 0.7355, 0.7805, 0.8729], ["Y", 0.0456, 0.81, 0.7441], ["Ge", 0.3082, 0.0711, 0.7892], ["O", 0.2668, 0.6116, 0.8602], ["O", 0.5849, 0.481, 0.8022], ["O", 0.0029, 0.0314, 0.9606], ["O", 0.8095, 0.6518, 0.6517], ["Y", 0.6639, 0.9845, 0.9262], ["O", 0.9856, 0.9644, 0.8553], ["Ge", 0.6134, 0.2969, 0.7196], ["O", 0.4889, 0.5104, 0.7464], ["O", 0.2581, 0.4483, 0.8076], ["O", 0.639, 0.7043, 0.7025], ["O", 0.6606, 0.3403, 0.9588], ["Ge", 0.9176, 0.4207, 0.7178], ["O", 0.0006, 0.1245, 0.6975], ["Ge", 0.3502, 0.6979, 0.7193], ["O", 0.0357, 0.5002, 0.6493], ["Y", 0.3282, 0.9664, 0.9356], ["O", 0.8237, 0.9102, 0.9125], ["O", 0.8111, 0.1965, 0.9565], ["O", 0.6515, 0.8305, 0.6525], ["O", 0.9318, 0.5728, 0.8631], ["O", 0.2358, 0.3388, 0.96], ["Ge", 0.3592, 0.6824, 0.8937], ["O", 0.8949, 0.5444, 0.6975], ["Ge", 0.7593, 0.5025, 0.6724], ["O", 0.6875, 0.0449, 0.78], ["O", 0.3619, 0.1595, 0.96], ["Ge", 0.4836, 0.1439, 0.8838], ["O", 0.4773, 0.0207, 0.6527], ["O", 0.338, 0.2385, 0.7774], ["O", 0.6571, 0.8109, 0.9595], ["Ge", 0.978, 0.9227, 0.818], ["O", 0.8653, 0.1578, 0.6531], ["Y", 0.4429, 0.8983, 0.7689], ["O", 0.9753, 0.8124, 0.7881], ["O", 0.0735, 0.8862, 0.914], ["Ge", 0.0141, 0.2608, 0.6737], ["Ge", 0.996, 0.9825, 0.9248], ["O", 0.0657, 0.394, 0.92], ["O", 0.0832, 0.1492, 0.9049], ["Ge", 0.7908, 0.6655, 0.7931], ["Y", 0.4658, 0.3408, 0.9331], ["O", 0.098, 0.3056, 0.8612], ["O", 0.3551, 0.565, 0.6976], ["O", 0.5973, 0.3177, 0.8954], ["O", 0.5019, 0.9693, 0.9602], ["O", 0.9519, 0.8162, 0.7], ["Y", 0.1972, 0.1401, 0.863], ["O", 0.5278, 0.6366, 0.8425], ["O", 0.9705, 0.1974, 0.755], ["O", 0.9976, 0.9603, 0.6509], ["O", 0.5177, 0.0397, 0.9059], ["O", 0.6081, 0.3346, 0.7557], ["Ge", 0.6335, 0.7055, 0.7439], ["Ge", 0.9033, 0.4891, 0.8288], ["O", 0.2289, 0.3248, 0.7289], ["O", 0.8502, 0.4505, 0.9114], ["O", 0.7063, 0.3534, 0.6514], ["O", 0.1224, 0.778, 0.6484], ["Y", 0.147, 0.4482, 0.768], ["Ge", 0.1813, 0.4617, 0.8392], ["O", 0.5368, 0.5228, 0.962], ["O", 0.9611, 0.4962, 0.9616], ["O", 0.1822, 0.0339, 0.8173]]}, "definitions": "The barrier for holes is the channel's valence edge less the insulator's, and that for electrons is the insulator's conduction edge less the channel's. By our own rule, the glass's valence edge passes over one filled level for every 20 anions, which in oxides usually puts it 0.2 to 0.7 eV under the highest, and with nitrogen can put it further. Its conduction edge passes over up to as many empty levels that are spread over fewer than ten atoms.", "run_times": ["r²SCAN and HSE06 on the channel's crystal (4 atoms): 11 s on 16 vCPUs (Intel Xeon).", "melt, quench and vibrations of the glass with PET-MAD, 6 runs (114 atoms): 2,127 to 2,451 s each on 4 vCPUs (AMD EPYC).", "r²SCAN relaxation of the glass in the DFT code, 6 runs (114 atoms): 154 to 641 s each on 16 vCPUs (AMD EPYC).", "levels of the glass in the DFT code, once with HSE06 and twice with dielectric-dependent PBE0, 6 runs (114 atoms): 334 to 1,002 s each on 16 vCPUs (AMD EPYC, Intel Xeon).", "melt and quench of the insulator on the channel with PET-MAD, 10 runs (291 atoms): 1,271 to 1,868 s each on 16 vCPUs (AMD EPYC).", "r²SCAN relaxation of the stack in the DFT code, 10 runs (381 atoms): 328 to 844 s each on 16 vCPUs (AMD EPYC, Intel Xeon)."]}